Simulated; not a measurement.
{"formula": "C3H16N6O2S3", "space_group": "C2/c", "property": "orbital make-up of the electronic states", "method": {"name": "r²SCAN+rVV10, with Löwdin's projections of the states", "program": "our DFT code", "known_error": "In our tests on 61 crystals, our DFT code and VASP agreed within 0.05 eV on a centre and 1 point on a share nine times in ten, but another choice of orbitals often changes a share by 10 to 60% of itself, and typically moves a centre by 0.1 eV, or by 0.3 for an early metal's d and 0.7 for a metal's p."}, "notes": ["Our DFT code projects the states on free atoms' orbitals, made orthogonal by Löwdin's method, and our own script averages over energy, so counts and shares are approximate.", "A shell's centre is the mean energy of the middle 80% of its filled states, over all its element's atoms, and its marks are the means around their 10% and 90% points. Its count includes its share of the bonds, so a formally empty shell has one too.", "Energies are from the valence-band top, and states are counted down to −12 eV. A shell may have gaps between its marks, so its centre is a mean and needn't be a level. Weight in a distant band can pull a mark far out, and the centre too.", "The shares of the highest filled and the lowest empty state are means over any states that are degenerate with them. Those within 0.3 eV can differ, since a flatter band nearby can outweigh that state.", "The rest of the states lies in shells that aren't named, such as most elements' outer s, or in no orbital, as between the atoms.", "The remaining notes are on the crystal's structure and ground state.", "In a crystal of molecules, the gap in r²SCAN+rVV10 was typically 35 to 45% narrower than by G₀W₀ in our tests."], "caution": "Some of these results are doubtful; see the notes after them.", "values": {"filled_shells": {"C 2p": {"electrons_per_atom": 1.9, "centre_eV": -6.06, "lower_mark_eV": -9.5, "upper_mark_eV": -4.0}, "H 1s": {"electrons_per_atom": 0.5, "centre_eV": -7.94, "lower_mark_eV": -10.2, "upper_mark_eV": -4.8}, "O 2p": {"electrons_per_atom": 5.0, "centre_eV": -4.7, "lower_mark_eV": -8.1, "upper_mark_eV": -2.4}, "N 2p": {"electrons_per_atom": 4.0, "centre_eV": -5.86, "lower_mark_eV": -9.8, "upper_mark_eV": -1.2}, "S 3p": {"electrons_per_atom": 4.5, "centre_eV": -1.29, "lower_mark_eV": -4.7, "upper_mark_eV": -0.1}}, "shares_within_0.3_eV_of_the_valence_band_top_percent": {"S 3p": 88, "N 2p": 6, "H 1s": 1, "O 2p": 1, "C 2p": 1, "the rest": 2}, "shares_within_0.3_eV_of_the_conduction_band_bottom_percent": {"C 2p": 44, "N 2p": 29, "H 1s": 7, "S 3p": 6, "O 2p": 1, "the rest": 13}, "shares_of_the_highest_filled_state_percent": {"S 3p": 87, "N 2p": 7, "O 2p": 1, "H 1s": 1, "C 2p": 1, "the rest": 2}, "shares_of_the_lowest_empty_state_percent": {"C 2p": 42, "N 2p": 27, "H 1s": 11, "S 3p": 4, "O 2p": 1, "the rest": 15}}, "structure": {"cell": {"a": 7.912, "b": 8.72, "c": 16.414, "beta": 88.11}, "sites": [["C", "4e", 0, 0.1841, 0.25], ["C", "8f", 0.1251, 0.1386, 0.5637], ["H", "8f", 0.0079, 0.2257, 0.0305], ["H", "8f", 0.1122, 0.3987, 0.1181], ["H", "8f", 0.127, 0.0109, 0.7794], ["H", "8f", 0.1441, 0.086, 0.4434], ["H", "8f", 0.1952, 0.4762, 0.9624], ["H", "8f", 0.2115, 0.464, 0.3606], ["H", "8f", 0.2364, 0.1612, 0.2953], ["H", "8f", 0.2725, 0.3137, 0.0873], ["O", "8f", 0.1725, 0.3677, 0.0678], ["N", "8f", 0.084, 0.1515, 0.4862], ["N", "8f", 0.1308, 0.1055, 0.2771], ["N", "8f", 0.2442, 0.0377, 0.5823], ["S", "4e", 0, 0.3816, 0.25], ["S", "8f", 0.0244, 0.2461, 0.6382]], "relaxed_in": "r²SCAN+rVV10", "starting_structure": "a calculated one from the Materials Project"}, "ground_state": {"method": "r²SCAN+rVV10", "program": "our DFT code", "energy_above_hull_meV_per_atom": 30, "magnetic_order": "none"}, "notes_on_the_results": {"notes": ["What a shell has below the lowest energy that is counted, as in the 2s bands of N, O and F, is left out, so its count can be short. That limit may run through a band here, so the marks and centres of H 1s may depend on it."]}, "run_times": {"this_property": ["Our DFT code, r²SCAN+rVV10 single point with density of states (60 atoms, 75 k-points, 400-point k-mesh for the density of states): 85 s on 16 vCPUs (AMD EPYC)."]}}